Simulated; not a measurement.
{"formula": "Y4MgIn2", "space_group": "R-3m", "property": "plasma frequency and Fermi velocity", "method": {"name": "r²SCAN", "program": "The DFT code and BoltzTraP2 26.3.1", "known_error": "In our tests on 28 metals, its plasma frequencies missed the measured ones by 13% in the median and were mostly too high, most of all in the magnets Fe and FeSn, at 1.7 and 2.6 times the measured."}, "notes": ["BoltzTraP2 interpolated the bands from 3114 irreducible k-points. The sums over the Fermi surface are at 300 K, without spin–orbit coupling. The plasma frequency is Drude's, unscreened. All electrons are taken to have one mean free path λ, which isn't calculated. Correlations that make electrons heavier are left out.", "These are the figures of the magnetic order that is given, and can change much with that order."], "caution": "The crystal's structure or ground state is in some doubt; see the notes after the results.", "structure": {"cell": {"a": 5.258, "c": 25.355}, "sites": [["Y", "6c", 0, 0, 0.1304], ["Y", "6c", 0, 0, 0.3835], ["Mg", "3a", 0, 0, 0], ["In", "6c", 0, 0, 0.2546]], "relaxed_in": "r²SCAN", "starting_structure": "a calculated one from the Alexandria database"}, "values": {"plasma_frequency_eV": 1.21, "rms_fermi_velocity_1e5_m_per_s": 1.86, "resistivity_times_mean_free_path_1e-16_ohm_m2": 71.7, "lowest_plasma_frequency_eV": 1.08, "highest_plasma_frequency_eV": 1.27, "resistivity_times_mean_free_path_along_best_axis_1e-16_ohm_m2": 67.8, "resistivity_times_mean_free_path_along_worst_axis_1e-16_ohm_m2": 80.8}, "ground_state": {"method": "r²SCAN", "program": "dft", "energy_above_hull_meV_per_atom": 93, "magnetic_order": "antiferromagnetic", "kind_of_order_is_decided_in_this_method": false}, "notes_on_the_results": {"notes": ["The plasma frequency is 1.27 eV in the ab plane and 1.08 along c, with a root mean square of 1.21. On their own k-mesh, these sums have 0.46 states per eV and atom at the Fermi level.", "The resistivity times λ is 67.8 × 10⁻¹⁶ Ω m² in the ab plane and 80.8 along c, with a harmonic mean of 71.7.", "The remaining notes are on the crystal's structure and ground state.", "The magnetic order is undecided, since the lowest states are too close to rank with confidence. DFT often gives a metal weak moments that the real one lacks, so this one's may not be real."]}, "run_times": {"this_property": ["r²SCAN single point with band energies, 15 runs (14 atoms, 256 k-points, spin-polarised): from 31 s (bands at 24 k-points) to 3.9 min (bands at 779 k-points) on 16 vCPUs, summing to 29 min.", "BoltzTraP2, band interpolation and Boltzmann transport, 6 runs (14 atoms, 16 bands): from 3 s (24 irreducible k-points) to 82 s (3,114 irreducible k-points) on 4 vCPUs (AMD EPYC), summing to 1.8 min.", "Together these used 7.9 vCPU-hours."]}}